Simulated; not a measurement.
{"material": "amorphous Sc₂O₃", "defect": "Y in place of Sc", "method": "These results are calculated by density functional theory, in the hybrid HSE06 unless a key names another functional. The film is modelled by 6 periodic cells, with no surface, which were chosen from 11 for a low energy and a wide gap. First the learned potential PET-MAD-S 1.6 quenched them from the melt at about 300 K/ps, with springs to keep hot anions from pairing. r²SCAN then aged each by keeping whichever of over 100 local disturbances lowered it, and r²SCAN+rVV10 relaxed it to zero stress. Plain r²SCAN then relaxed its atoms once more. Each site is a random Sc atom of a cell. The film only relaxes about the defect, and isn't melted or annealed with it, so an impurity that was there during growth may be bonded otherwise. Our plane-wave PAW DFT code relaxed each charge at fixed volume and spin, first in r²SCAN (500 eV) from distorted starts and from the neighbouring charges' structures, and then in HSE06 (450 eV) from the best of those, at Γ. Spin–orbit coupling and zero-point motion are left out. Charged cells have Kumagai and Oba's correction, and vertical levels that of Gake et al., both in our own code, with the film's dielectric constants from perturbation theory in r²SCAN, at Γ in one to three of its cells.", "known_error": "In our tests, mostly on vacancies, H and main-group guests in oxides and nitrides, a site's thermodynamic level in HSE06 moved by 0.05 eV in VASP at the same structures (root mean square), by 0.2 in a cell four times as large, and by 0.2 with 60% more starts, which moved a mean of six sites by 0.1. Most hardly moved, and a few by 1 eV or more. Those starts moved HSE06's vertical levels by 0.4 eV, and formation energies in both HSE06 and r²SCAN by 0.2, apart from two sites in Si₃N₄. Where we compared them, HSE06's gaps of such cells lay from about 1.5 eV under measured ones (SiO₂ and AlN) to about 1 over (Nb₂O₅), so whether a level near an edge is in a real film's gap isn't settled.", "check_against_measurements": "In HSE06, eleven vertical levels in amorphous oxides were 0.9 eV from measured absorption, photoemission and detrapping energies (root mean square), which misses our bar of 0.6, though an absorption also has the attraction that these leave out. The error in a change was 1.2 eV, against 2.1 for predicting none. HSE06's thermodynamic levels in two silicate glasses failed against redox potentials in melts: under 80% of pairs were in order, and changes were worse than predicting none. A melt compensates each charge and these cells don't, and the errors follow the defect's charge, by about 1 eV for each unit.", "definitions": "A level is the Fermi level at which two relaxed charges are equal in energy, whatever barrier lies between them. A vertical level keeps the atoms of its first charge, and has no attraction between electron and hole. Each method's edges are its own highest filled and lowest empty levels of the same cell with nothing added. They can be tail states, and they and the film's own traps can lie on the miscoordinated atoms that a fast quench leaves. U is the level at which a charge gains an electron less that at which it loses one. It is given only at sites where every carrier is on or beside the defect, and the spin on the Y changes in both steps with no bond between anions made or broken, so its mean needn't be the difference of the mean levels. A carrier counts as spread if under about half of it lies in a sphere of 15 atoms' volume. So small a cell can't hold a shallow, hydrogen-like state. A state with no unpaired electron is spin-restricted. Each method has its own state of each charge, which is the lowest that it found, except that one with a spread carrier has to be 0.7 eV lower to count, and one with a carrier trapped elsewhere 0.5 eV. Charges that weren't tried can be lower, as the film itself can trap further carriers. A bond is any contact within 0.45 Å of the covalent radii's sum that no third atom bridges at over 80°. Formation energies have the Fermi level at the method's own valence edge, and exchange atoms with hcp Y and hcp Sc. They leave out what the glass itself gained, where undoing the defect shows a gain. If the Y held all the change, its formal valence would be the charge plus 3. An atom's spin or share is that in its Voronoi cell.", "charges_tried": ["+1", "0", "−1"], "site": "1 of 6", "place_angstrom": [4.34, 7.64, 6.19], "bonds_of_the_Sc_that_was_there_in_r2scan": "O at 2.05, O at 2.08, O at 2.08, O at 2.11, O at 2.12, O at 2.72, O at 2.75 Å", "the_host_cells_atoms_by_number_of_bonds_in_r2scan": {"O": {"3": 4, "4": 51, "5": 8}, "Sc": {"5": 5, "6": 28, "7": 9}}, "structure_before_relaxing_made_from_the_r2scan_host": {"lattice_angstrom": [[10.587, -0.174, -0.213], [-0.176, 10.63, -0.289], [-0.214, -0.291, 10.99]], "positions_angstrom": {"O1": [7.48, 3.01, 3.2], "O2": [3.32, 0.96, 7.5], "O3": [-0.55, 3.0, 2.89], "O4": [5.88, 6.0, 7.72], "O5": [9.11, 4.94, 4.16], "O6": [10.63, 7.21, -0.68], "O7": [1.96, 3.74, 3.18], "O8": [6.01, 0.62, 4.4], "O9": [0.87, 6.06, 4.44], "O10": [5.99, 0.37, 7.21], "O11": [0.23, 1.88, 7.98], "O12": [7.01, 1.21, 1.12], "O13": [8.42, 7.66, 8.18], "O14": [2.43, 4.16, 0.59], "O15": [3.97, 6.04, 3.98], "O16": [9.09, 2.67, 5.72], "O17": [1.48, 0.94, 2.59], "O18": [4.4, 0.67, 1.98], "O19": [3.49, 9.2, 10.51], "O20": [4.55, 3.31, 3.71], "O21": [0.5, -0.66, 5.64], "O22": [2.6, 6.56, 9.96], "O23": [5.33, 4.01, 9.64], "O24": [2.89, 8.97, 2.22], "O25": [9.31, 7.38, 5.75], "O26": [5.19, 6.77, 10.14], "O27": [-0.22, 4.79, 1.1], "O28": [3.44, 3.02, 5.84], "O29": [7.9, 5.2, 9.62], "O30": [2.44, 8.06, 5.37], "O31": [6.29, 8.31, 6.71], "O32": [7.9, 6.44, 2.11], "O33": [9.21, 9.9, 1.28], "O34": [9.3, -0.58, 9.27], "O35": [10.46, 4.31, 9.16], "O36": [2.51, 6.45, 1.64], "O37": [7.63, 8.29, 3.86], "O38": [5.74, 8.94, 1.67], "O39": [5.2, 6.13, 1.6], "O40": [1.0, 9.9, 7.99], "O41": [2.87, 3.74, 8.76], "O42": [10.04, 1.95, 0.08], "O43": [3.47, 8.77, 7.67], "O44": [2.17, 1.66, -0.06], "O45": [3.41, 0.31, 4.92], "O46": [8.41, 10.31, 6.4], "O47": [7.67, 4.02, 0.64], "O48": [0.85, 4.42, 6.59], "O49": [7.68, 2.36, 9.05], "O50": [4.76, 1.13, 10.14], "O51": [6.19, 9.74, 9.3], "O52": [3.43, 5.86, 6.79], "O53": [4.94, 3.3, 1.1], "O54": [5.1, 8.5, 4.46], "O55": [0.17, 8.19, 3.0], "O56": [0.59, 7.31, 7.88], "O57": [0.76, 9.56, 10.6], "O58": [7.57, 7.7, 10.86], "O59": [9.23, 0.4, 3.84], "O60": [1.06, 2.11, 5.28], "O61": [6.05, 3.31, 6.33], "O62": [6.46, 5.66, 4.92], "O63": [8.41, 4.9, 7.05], "Sc64": [0.43, 0.69, 9.72], "Sc65": [6.79, 9.69, 5.19], "Sc66": [2.12, 2.69, 7.25], "Sc67": [1.84, 8.38, 9.21], "Sc68": [9.62, 8.96, -0.51], "Sc69": [0.35, 4.0, 4.53], "Sc70": [6.87, 6.0, 0.25], "Sc71": [2.42, 10.6, 0.84], "Sc72": [9.07, 3.46, 10.37], "Sc73": [7.63, 3.8, 5.05], "Sc74": [2.07, 7.37, 3.38], "Sc75": [7.68, 0.33, 8.44], "Sc76": [1.48, 6.38, 6.34], "Sc77": [4.59, -0.18, 8.61], "Sc78": [3.7, 4.7, 2.22], "Sc79": [9.48, 6.92, 3.88], "Sc80": [7.75, 8.57, 1.82], "Sc81": [3.38, 2.72, 10.42], "Sc82": [9.91, 3.48, 7.35], "Sc83": [4.92, 1.54, 5.99], "Sc84": [3.99, 7.6, 0.64], "Sc85": [2.63, 2.05, 4.07], "Sc86": [4.37, 9.93, 3.23], "Sc87": [5.88, 6.88, 3.39], "Sc88": [9.96, 0.89, 5.66], "Sc89": [6.76, 4.19, 8.17], "Sc90": [5.75, 2.14, 2.66], "Sc91": [8.86, 1.32, 2.06], "Sc92": [9.84, 8.84, 7.05], "Sc93": [1.0, 2.92, 1.47], "Sc94": [9.56, 6.1, 8.72], "Sc95": [1.3, 5.83, 0.1], "Sc96": [4.56, 4.62, 5.35], "Sc97": [8.75, 4.43, 2.25], "Sc98": [5.46, 10.43, 0.2], "Sc99": [2.15, 9.95, 6.21], "Sc100": [6.19, 2.47, 10.73], "Sc101": [4.03, 5.48, 8.83], "Sc102": [7.51, 6.69, 6.39], "Sc103": [6.52, 7.75, 8.96], "Sc104": [0.09, 10.14, 3.21], "Y105": [4.34, 7.64, 6.19]}}, "gap_in_hse06_ev": 5.59, "gap_in_r2scan_ev": 4.3, "levels": [{"charges": "+1/0", "above_valence_edge_in_hse06_ev": 0.9, "below_conduction_edge_in_hse06_ev": 4.69, "above_valence_edge_in_r2scan_ev": 0.2, "notes_on_hse06": ["Here the spin changes on the atoms beside the Y, and hardly on the Y itself."]}, {"charges": "0/−1", "above_valence_edge_in_hse06_ev": 5.16, "below_conduction_edge_in_hse06_ev": 0.43, "above_valence_edge_in_r2scan_ev": 4.27, "notes_on_hse06": ["Here a carrier lies mainly on the film's atoms beyond the defect's first neighbours at charge −1, in a trap that the film has anyway or that the defect made."]}], "vertical_levels": [{"from_charge": "+1", "to_charge": "0", "above_valence_edge_in_hse06_ev": 2.67, "below_conduction_edge_in_hse06_ev": 2.92}], "gained_by_the_glass_itself_in_hse06_ev": 0.02, "states_in_hse06": [{"charge": "+1", "unpaired_electrons": 1, "carriers": "on or beside the defect", "lowest_of_the_charges_tried_at_fermi_levels": "below 0.90 eV", "formation_energy_in_r2scan_ev": -0.18, "correction_included_in_hse06_ev": 0.15, "bonds_of_the_added_Y": "O at 2.20, O at 2.20, O at 2.23, O at 2.23, O at 2.29, O at 2.48, O at 2.60 Å", "atoms_with_most_spin": [{"atom": "O31", "spin": 0.68, "from_the_added_atom_angstrom": 2.3, "bonds": "Sc at 2.10, Sc at 2.11, Y at 2.29 Å"}, {"atom": "O54", "spin": 0.27, "from_the_added_atom_angstrom": 2.2, "bonds": "Sc at 2.04, Sc at 2.09, Y at 2.23, Sc at 2.36 Å"}], "other_minima": [{"uncorrected_energy_over_this_in_hse06_ev": 0.69, "unpaired_electrons": 1}], "unpaired_electrons_tried_in_either_method": [1], "starts": {"HSE06": 3, "r²SCAN": 9}, "largest_force_ev_per_angstrom": 0.025, "relaxed_positions_of_atoms_that_moved_over_0.15_angstrom": {"O3": [-0.64, 2.87, 2.84], "O4": [5.84, 6.16, 7.66], "O13": [8.31, 7.67, 8.0], "O24": [3.04, 8.9, 2.25], "O25": [9.5, 7.31, 5.73], "O29": [7.77, 5.31, 9.61], "O31": [6.51, 8.45, 6.25], "O32": [7.71, 6.31, 1.99], "O33": [9.15, 9.98, 1.44], "O37": [7.88, 8.22, 3.74], "O42": [10.19, 2.05, -0.21], "O52": [3.32, 5.75, 6.84], "O54": [5.35, 8.5, 4.41], "O58": [7.72, 7.81, 10.78], "O59": [9.01, 0.3, 4.14], "Sc65": [7.23, 9.86, 4.85], "Sc68": [9.73, 9.12, -0.35], "Sc70": [6.61, 5.72, 0.25], "Sc80": [7.75, 8.45, 1.72], "Sc88": [10.06, 0.95, 5.85], "Sc91": [8.57, 1.31, 2.45], "Sc94": [9.47, 6.22, 8.87], "Sc102": [7.65, 6.68, 6.3], "Sc103": [6.6, 7.66, 9.14]}}, {"charge": "0", "unpaired_electrons": 0, "lowest_of_the_charges_tried_at_fermi_levels": "above 0.90 eV and below 5.16 eV", "formation_energy_in_r2scan_ev": 0.02, "bonds_of_the_added_Y": "O at 2.20, O at 2.21, O at 2.22, O at 2.22, O at 2.27, O at 2.55, O at 2.68 Å", "unpaired_electrons_tried_in_either_method": [0], "starts": {"HSE06": 1, "r²SCAN": 8}, "largest_force_ev_per_angstrom": 0.019, "relaxed_positions_of_atoms_that_moved_over_0.15_angstrom": {"O31": [6.48, 8.38, 6.64], "O42": [10.18, 2.04, -0.17], "O54": [5.24, 8.51, 4.36], "O59": [9.07, 0.29, 4.07], "Sc65": [6.98, 9.71, 5.08], "Sc91": [8.6, 1.31, 2.45]}}, {"charge": "−1", "unpaired_electrons": 1, "carriers": "some trapped elsewhere in the film", "lowest_of_the_charges_tried_at_fermi_levels": "above 5.16 eV", "formation_energy_in_r2scan_ev": 4.29, "correction_included_in_hse06_ev": 0.01, "bonds_of_the_added_Y": "O at 2.20, O at 2.21, O at 2.22, O at 2.22, O at 2.26, O at 2.57, O at 2.69 Å", "atoms_with_most_spin": [{"atom": "Sc72", "spin": 0.29, "from_the_added_atom_angstrom": 7.4, "bonds": "O at 2.00, O at 2.10, O at 2.12, O at 2.16, O at 2.23, O at 2.30 Å"}, {"atom": "Sc82", "spin": 0.27, "from_the_added_atom_angstrom": 6.6, "bonds": "O at 2.01, O at 2.03, O at 2.06, O at 2.09, O at 2.09 Å"}, {"atom": "Sc89", "spin": 0.14, "from_the_added_atom_angstrom": 4.6, "bonds": "O at 2.08, O at 2.10, O at 2.12, O at 2.19, O at 2.19, O at 2.27 Å"}], "other_minima": [{"uncorrected_energy_over_this_in_hse06_ev": 0.11, "unpaired_electrons": 1}, {"uncorrected_energy_over_this_in_hse06_ev": 0.19, "unpaired_electrons": 1}], "unpaired_electrons_tried_in_either_method": [1], "starts": {"HSE06": 3, "r²SCAN": 8}, "largest_force_ev_per_angstrom": 0.039, "relaxed_positions_of_atoms_that_moved_over_0.15_angstrom": {"O3": [-0.64, 2.88, 2.84], "O31": [6.48, 8.4, 6.61], "O35": [10.56, 4.45, 9.17], "O37": [7.75, 8.24, 3.78], "O42": [10.18, 2.05, -0.21], "O49": [7.46, 2.21, 9.12], "O54": [5.24, 8.51, 4.33], "O59": [9.05, 0.31, 4.09], "Sc65": [7.0, 9.71, 5.06], "Sc70": [6.77, 5.88, 0.19], "Sc88": [10.01, 0.94, 5.81], "Sc91": [8.57, 1.32, 2.47]}}]}